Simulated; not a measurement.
{"formula": "YCuOTe", "space_group": "P4/nmm", "property": "surface energy and band edges", "of": {"face": "(0 0 1)", "termination": "half a plane of Cu, with Te at 1.75 Å beneath it as cut"}, "method": {"name": "r²SCAN on a slab, with HSE06 for the band edges that are marked so", "program": "dft", "known_error": "In our tests on ten faces, ionisation energies were on average 0.4 eV off in HSE06 and 0.8 in r²SCAN, and up to 1.1 and 1.7 too low (MgO), and seven faces' affinities 0.3 and 0.4 eV off on average, and up to 0.9 and 1.2; the surface energy is untested."}, "notes": ["The band edges are the crystal's own, and leave out the face's states in the gap.", "The cut leaves half of one plane on each side, and a face that ends in a whole plane can have very different values.", "The cut breaks 25.2 Cu–Te (2.65 Å) bonds per nm², besides 12.6 Cu–Cu (2.82 Å) contacts, for the two new faces together.", "The slab is bare and stoichiometric. A learned potential (PET-OMat) chose its cut and starting positions, from which r²SCAN relaxed it, with its middle held. A reconstruction may have been missed.", "The remaining notes are on the crystal's structure and ground state.", "r²SCAN puts Cu's and Ag's filled d levels too high, so such a compound's gap is typically 0.6 to 1.1 eV too narrow, and can close.", "With spin–orbit coupling a gap in r²SCAN is usually too narrow, so it needn't be nearer the real one than the gap without."], "caution": "Some of these results are doubtful; see the notes after them.", "values": {"surface_energy_J_per_m2": 0.74, "ionisation_energy_eV": 4.78, "electron_affinity_eV": 3.14, "ionisation_energy_hse06_eV": 5.14, "electron_affinity_hse06_eV": 3.01, "gap_at_face_eV": 0.46, "empty_surface_states_below_conduction_bottom_eV": 1.18, "tensile_surface_stress_averaged_over_directions_N_per_m": -2.7, "outer_atoms_move_out_from_slab_middle_A": {"Cu": -1.25}}, "structure": {"origin_choice": 2, "cell": {"a": 3.982, "c": 9.391}, "sites": [["Y", "2c", 0.25, 0.25, 0.3862], ["Cu", "2a", 0.75, 0.25, 0], ["O", "2b", 0.75, 0.25, 0.5], ["Te", "2c", 0.25, 0.25, 0.8141]], "relaxed_in": "r²SCAN", "starting_structure": "a calculated one from the Open Quantum Materials Database", "slab": {"atoms": 48, "thickness_A": 28.2, "surface_cell": {"a": 5.63, "b": 5.63, "gamma": 90.0}}}, "ground_state": {"method": "r²SCAN", "program": "dft", "energy_above_hull_meV_per_atom": 43, "magnetic_order": "none"}, "notes_on_the_results": {"notes": ["Relaxing moves Cu atoms by up to 1.2 Å, so the values are of a face that has rearranged, and may no longer end as it was cut.", "The values leave out spin–orbit coupling, which takes the crystal's gap from 1.64 to 1.45 eV, and can move both band edges."]}, "run_times": {"this_property": ["The learned potential PET-OMat, first guess at the structure, which DFT may not use (8 atoms): 10 s on 4 vCPUs (AMD EPYC).", "The learned potential PET-OMat, screening and relaxations of candidate slabs, 3 runs (at most 128 atoms): from 47 s (1 face) to 7.5 min (12 faces) on 16 vCPUs (AMD EPYC), summing to 9.2 min.", "r²SCAN relaxation in a fixed cell, 8 runs (cell with vacuum): from 12 s (24 atoms, 10 k-points, 6 steps) to 46 s (40 atoms, 18 k-points, 7 steps) on 16 vCPUs (AMD EPYC), summing to 3.6 min.", "r²SCAN single point, 7 runs (cell with vacuum): from 15 s (24 atoms, 24 k-points) to 25 s (32 atoms, 12 k-points) on 16 vCPUs (AMD EPYC), summing to 2.3 min.", "r²SCAN single point, 9 runs: from 8 s (8 atoms, 96 k-points) to 42 s (24 atoms, 12 k-points, cell with vacuum) on 4 vCPUs, summing to 3.5 min.", "r²SCAN single point with band energies, 4 runs (cell with vacuum): from 36 s (40 atoms, 12 k-points, bands at 21 k-points) to 55 s (48 atoms, 12 k-points, bands at 21 k-points) on 16 vCPUs (AMD EPYC), summing to 3.1 min.", "r²SCAN single point with band energies (8 atoms, 64 k-points, bands at 1 k-point): 8 s on 4 vCPUs (Intel Xeon).", "HSE06 single point with band energies (8 atoms, 64 k-points, bands at 3 k-points): 19 s on 16 vCPUs (AMD EPYC).", "HSE06 single point, 4 runs (cell with vacuum): from 37 s (32 atoms, 4 k-points) to 71 s (32 atoms, 9 k-points) on 16 vCPUs (AMD EPYC), summing to 3.4 min.", "Together these used 6.1 vCPU-hours.", "These runs were for 4 cuts of its faces together."]}}